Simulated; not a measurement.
{"formula": "PdPt2Ga2", "space_group": "C2/m", "property": "optical response and colour of a metal", "method": {"name": "r²SCAN", "program": "dft", "known_error": "In our tests on 21 metals, its reflectance near 633 nm missed the measured one by 4 percentage points in the median, but by 19 to 28 in copper, TiN and AuAl₂, and in an earlier test by 38 in VN."}, "notes": ["The spectrum is that of independent particles, without local fields or spin–orbit coupling. The free electrons' damping isn't calculated, but taken as 0.1 eV. The transitions between bands are smeared by 0.1 eV, and their lifetimes, which would smooth peaks and dips, are left out.", "A reflectance is a flat surface's at normal incidence, and the colour is that of its mirror reflection in daylight. They and ε are means over polarisations. The film is free-standing and has that mean ε, and the sunlight is AM1.5G. The sphere is far smaller than the wavelength, and a value for a range is a mean over photon energy.", "The lowest plasmon is taken as the first energy at which ε₁ rises through zero with an ε₂ under 2, or under 5 if that zero is sharp. The strongest peak of energy loss can lie far higher. Over 8 eV ε₁ often grazes zero, so the plasmon can be many eV wide, and another zero could have counted. Its energy hasn't been tested against measurement."], "structure": {"cell": {"a": 7.737, "b": 4.131, "c": 5.095, "beta": 102.63}, "sites": [["Pd", "2a", 0, 0, 0], ["Pt", "4i", 0.3059, 0, 0.6917], ["Ga", "4i", 0.3616, 0, 0.2179]], "relaxed_in": "r²SCAN", "starting_structure": "a calculated one from the Alexandria database"}, "values": {"unscreened_plasma_energy_of_free_electrons_eV": 6.52, "least_unscreened_plasma_energy_over_polarisations_eV": 5.2, "polarisation_of_plasmon_and_onset": "in the direction in which the crystal conducts best", "lowest_plasmon_eV": 17.35, "interband_onset_eV": null, "reflectance_percent": {"450 nm": 52, "550 nm": 56, "633 nm": 61, "650 nm": 62}, "permittivity_at_633_nm": {"ε1": -7.3, "ε2": 16}, "interband_ε2": {"0.5 eV": 39, "0.75 eV": 36, "1 eV": 28, "1.25 eV": 22, "1.5 eV": 19, "2 eV": 15, "3 eV": 11, "5 eV": 7.0}, "plasmonic_quality_−ε1/ε2_at_633_nm": 0.46, "colour_CIELAB": {"L*": 80, "a*": 2, "b*": 5, "C*": 5}, "sunlight_absorbed_by_an_opaque_piece_percent": 35, "daylight_through_a_10_nm_film_percent": 30, "width_of_hyperbolic_range_eV": 0.0, "absorption_of_a_small_sphere_in_water_um2_per_um3": {"400 to 700 nm": 20, "700 to 1350 nm": 4.9}, "mean_interband_ε2_from_800_to_2500_nm": 29}, "ground_state": {"method": "r²SCAN", "program": "dft", "energy_above_hull_meV_per_atom": 42, "magnetic_order": "none"}, "notes_on_the_results": {"notes": ["The free electrons' plasma energy is 6.52 eV (8.0 at 17° from a, 6.0 along b and 5.2 at 29° from c). The plasmon is given for light polarised in the direction in which the crystal conducts best. That polarisation's ε₁ first rises through zero at 3.95 eV, but with an ε₂ of 7.2 that is too damped to count as a plasmon. The lowest zero that is sharp, or has little loss, is the plasmon at 17.35 eV.", "Up to 8 eV, the mean ε₂ of the transitions between bands has a local peak of 42 at 0.6 eV. For light polarised in the direction in which the crystal conducts best, the ε₂ of the transitions between bands is already over 1 at 0.3 eV, the lowest energy that is looked at, so no onset is given. A clear window, in which it stays under 1 just above the plasmon, is looked for only where the plasmon lies under 5 eV.", "At 633 nm, by axis, ε is −13 + 14i at 30° from a, −4.8 + 17i at 42° from c and −3.8 + 17i along b. Depending on the polarisation, the reflectance runs from 56 to 70%, a contrast of 14 points.", "The absorption of a small sphere of it in water has no strong, clear peak between 0.5 and 5 eV, but rises to 61 μm² per μm³ by 5 eV. The sphere's plasmon needs ε₁ near −3.5 and a small ε₂.", "From 3.88 eV to 5.82 eV, ε₁ is negative for one polarisation and positive for another, and that is the widest of several such stretches. But to count as hyperbolic it has to be larger in size than ε₂ in both, and no such range is 0.05 eV wide. Within that stretch it comes nearest at 4.08 eV, where ε is −1.3 + 7.8i along c and 0.85 + 7.1i perpendicular to the bc plane."]}, "run_times": {"this_property": ["r²SCAN single point with independent-particle optics (5 atoms, 810 k-points, 81 bands, k·p interpolation between the k-points): 1.8 min on 4 vCPUs (AMD EPYC)."]}}